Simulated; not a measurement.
{"formula": "La2PdO5", "space_group": "I4/m", "property": "plasma frequency and Fermi velocity", "method": {"name": "r²SCAN", "program": "The DFT code and BoltzTraP2 26.3.1", "known_error": "In our tests on 28 metals, its plasma frequencies missed the measured ones by 13% in the median and were mostly too high, most of all in the magnets Fe and FeSn, at 1.7 and 2.6 times the measured."}, "notes": ["BoltzTraP2 interpolated the bands from 914 irreducible k-points. The sums over the Fermi surface are at 300 K, without spin–orbit coupling. The plasma frequency is Drude's, unscreened. All electrons are taken to have one mean free path λ, which isn't calculated. Correlations that make electrons heavier are left out.", "These are the figures of the magnetic order that is given, and can change much with that order.", "The remaining notes are on the crystal's structure and ground state.", "Without a U, r²SCAN can turn an insulating oxide or halide with moments into a metal.", "r²SCAN can give a metal moments that are too large, or that the real one lacks, and can choose the wrong order."], "caution": "The crystal's structure or ground state is in some doubt; see the notes after the results.", "values": {"plasma_frequency_eV": 1.26, "rms_fermi_velocity_1e5_m_per_s": 1.49, "resistivity_times_mean_free_path_1e-16_ohm_m2": 63.2, "lowest_plasma_frequency_eV": 0.64, "highest_plasma_frequency_eV": 1.98, "resistivity_times_mean_free_path_along_best_axis_1e-16_ohm_m2": 33.1, "resistivity_times_mean_free_path_along_worst_axis_1e-16_ohm_m2": 116, "spin_polarisation_of_current_percent": -100}, "structure": {"cell": {"a": 9.039, "c": 5.902}, "sites": [["La", "8h", 0.1088, 0.3198, 0], ["Pd", "4e", 0, 0, 0.2531], ["O", "4d", 0, 0.5, 0.25], ["O", "16i", 0.0946, 0.808, 0.2372]], "relaxed_in": "r²SCAN", "starting_structure": "a calculated one from the Open Quantum Materials Database"}, "ground_state": {"method": "r²SCAN", "program": "dft", "energy_above_hull_meV_per_atom": 87, "magnetic_order": "ferromagnetic"}, "notes_on_the_results": {"notes": ["The plasma frequency is 0.64 eV in the ab plane and 1.98 along c, with a root mean square of 1.26.", "The resistivity times λ is 116 × 10⁻¹⁶ Ω m² in the ab plane and 33.1 along c, with a harmonic mean of 63.2.", "The mean plasma frequency is 0.02 eV for the majority spin and 1.26 eV for the minority spin, which add in squares. In these sums the two spins have 0.00 and 0.41 states per eV and atom. With one relaxation time, the current's spin polarisation is 100%, in favour of the minority spin.", "The remaining notes are on the crystal's structure and ground state.", "The Pd ions lie on a symmetry axis and, by a rough count from the net moment, may have their d level partly filled. Uniform strains that split it led to no clearly lower state, but no run started from a Jahn–Teller distortion that alternates from ion to ion. So r²SCAN could have missed a gap that needs such a distortion, or an order of the orbitals or charges."]}, "run_times": {"this_property": ["r²SCAN single point with band energies, 8 runs (16 atoms, 360 k-points, spin-polarised): from 21 s (bands at 50 k-points) to 70 s (bands at 320 k-points) on 16 vCPUs (AMD EPYC), summing to 6.4 min.", "BoltzTraP2, band interpolation and Boltzmann transport, 4 runs (16 atoms): from 4 s (10 bands, 50 irreducible k-points) to 8 s (11 bands, 914 irreducible k-points) on 4 vCPUs, summing to 23 s.", "Together these used 1.7 vCPU-hours."]}}